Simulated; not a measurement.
{"formula": "AgCd2AlTe4", "space_group": "I-42m", "property": "point defect", "of": {"defect": "N on Te's site"}, "method": {"name": "r²SCAN+rVV10 supercell at one k-point, searched from several starting structures in PBEsol, corrected for its size, and set against HSE06's band edges", "program": "VASP 6.6.1, with our DFT code for the band edges and the permittivity, and pydefect 0.10.1 for the correction", "known_error": "Twenty-four acceptors' levels were 0.26 eV from measured ones on average, and mostly too deep; formation energies were 0.5 eV off for Schottky and Frenkel pairs, nearly all in halides, and a like calculation of neutral oxygen vacancies was 0.8 eV off."}, "notes": ["Charges from +1 to −1 were calculated, in a supercell of 48 atoms whose images lie 11.9 Å apart. There, at one mean-value k-point, away from Γ, VASP relaxed eight defect structures with PBEsol, and then, with r²SCAN+rVV10, the best at each charge that the defect held. A relaxation stops, often at its first step in the second functional, once it is predicted to gain under 4 meV more in the first or 8 meV in the second, and that gain is counted. One that runs out of steps may have up to 50 meV left. The size correction (after Kumagai and Oba) uses a static permittivity of 9.9 to 10.2 by axis.", "N₂ is taken as no richer than at 1000 K and 1 bar, and all else is at 0 K.", "Only the nearest neighbours are listed, so longer bonds may be left out.", "The remaining notes are on the crystal's structure and ground state.", "r²SCAN+rVV10 puts Cu's and Ag's filled d levels too high, so such a compound's gap is typically 0.6 to 1.1 eV too narrow, and can close.", "With spin–orbit coupling a gap in r²SCAN+rVV10 is usually too narrow, so it needn't be nearer the real one than the gap without."], "structure": {"cell": {"a": 6.43, "c": 12.526}, "sites": [["Ag", "2a", 0, 0, 0], ["Cd", "4d", 0, 0.5, 0.25], ["Al", "2b", 0, 0, 0.5], ["Te", "8i", 0.2391, 0.2391, 0.3825]], "relaxed_in": "r²SCAN+rVV10", "starting_structure": "a calculated one, made by putting other elements into a structure from the Materials Project or the Crystallography Open Database and relaxing it with the learned potential PET-OMat"}, "values": {"host_band_gap_eV": 1.82, "stable_charges": [0, -1], "transition_levels": [{"charges": "0/-1", "above_valence_band_eV": 0.06, "below_conduction_band_eV": 1.77, "kind": "shallow acceptor"}], "formation_energy_with_fermi_level_at_valence_band_top_eV": {"+1": 5.2, "0": 4.49, "-1": 4.55}, "formation_energy_with_fermi_level_in_mid_gap_eV": 3.64, "growth_for_these_energies": {"favours_the_defect": "most", "chemical_potentials_from_elements_at_0_K_eV": {"N": -1.89, "Te": 0.0}, "in_equilibrium_with": ["elemental Te", "solid CdTe from the Materials Project", "solid Ag₂Te from the Materials Project", "solid AlN from the Materials Project"]}}, "ground_state": {"method": "r²SCAN+rVV10", "program": "our DFT code", "energy_above_hull_meV_per_atom": 1, "magnetic_order": "none"}, "notes_on_the_results": {"notes": ["Aligned by the mean electrostatic potential, HSE06's valence-band top lies 0.27 eV below r²SCAN+rVV10's, and its conduction-band bottom 0.15 eV above r²SCAN+rVV10's, whose gap is 1.40 eV with the supercell's settings. These values leave out spin–orbit coupling, which narrows the ground state's gap by 0.20 eV. Unless it is said below, a deep level stays put while those edges move, so its depth changes by that edge's shift.", "The level (0/−1) is shallow: no deeper state of its hole was found by a search that began in PBEsol, and a hydrogen-like model with a calculated band mass of 0.42 free-electron masses binds it by roughly 0.056 eV. No positive state was found to be stable in the gap (though the crossing (+1/−1) lies only 0.33 eV inside the valence band).", "At a charge of −1, it has 1 Al at 1.81 Å, 2 Cd at 2.21 Å and 1 Ag at 2.26 Å, where Te had 1 Al at 2.63 Å, 1 Ag at 2.79 Å and 2 Cd at 2.82 Å, and lies 0.3 Å off the site, and one Ag atom has moved 0.9 Å towards the defect's site.", "At a charge of +1 it or the atoms near it can rearrange, but the best such structure that was found misses being stable by 0.71 eV where it comes nearest: it has 1 Al at 1.83 Å, 1 Te at 2.20 Å, 1 Cd at 2.25 Å and 1 Ag at 2.27 Å, where Te had 1 Al at 2.63 Å, 1 Ag at 2.79 Å and 2 Cd at 2.82 Å (of which 1 Cd is now 4.87 Å away), and lies 1.4 Å off the site, and one Ag atom has moved 1.1 Å towards the defect's site."]}, "run_times": {"this_property": ["Our DFT code, r²SCAN single point, 2 runs (8 atoms): 5 s (32 k-points) and 8 s (147 k-points) on 4 vCPUs.", "Our DFT code, r²SCAN single point with band energies, 3 runs (8 atoms): from 6 s (32 k-points, bands at 3 k-points) to 9 s (75 k-points, bands at 4 k-points) on 4 vCPUs, summing to 24 s.", "Our DFT code, HSE06 single point with band energies (8 atoms, 75 k-points, bands at 1 k-point): 62 s on 16 vCPUs (AMD EPYC).", "Our DFT code, r²SCAN DFPT Γ-point phonons, permittivity and Born charges with their ground state (8 atoms, 5×5×5 k-mesh, further k-points of its own for the field's response): 63 s on 16 vCPUs (AMD EPYC).", "pydefect, finite-size charge corrections, 7 runs: 2 to 3 s each on 4 vCPUs (AMD EPYC), summing to 15 s.", "Its runs, timed or not, include those on the perfect crystal, and any on an element, but not those behind its hull of competing phases."]}}